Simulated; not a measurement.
{"formula": "CoNiSi4", "space_group": "P4/mmm", "property": "dilute substitutional solute", "of": {"solute": "Ga"}, "method": {"name": "r²SCAN supercell, relaxed in a fixed cell and corrected for its strain", "program": "dft", "known_error": "In pure non-magnetic metals, plain r²SCAN missed 22 measured heats of solution by 0.13 eV on average and up to 0.5, 32 changes of volume by 0.6 Å³ and up to 3.8, with transition metals' the worst, and 18 bindings with a vacancy by 0.07 eV and up to 0.2, and all three heats at saturation were 0.3 to 0.7 eV too high; no compound was checked."}, "notes": ["One atom of Ga took the place of one of Si or Ni or Co in a supercell of 60 atoms that repeats every 10.0 Å, and the atoms were relaxed in the fixed cell. Each of three unlike sites was calculated.", "No site between the atoms was calculated. Each relaxation kept its starting symmetry, so a lower form with less would have been missed. Zero-point motion and the entropy of vibrations are left out."], "values": {"replaces": "Si", "heat_of_solution_from_its_element_eV": 0.05, "chemical_potential_of_the_replaced_atom_for_that_heat_from_its_element_eV": -0.32, "heat_of_solution_at_saturation_eV": 0.28, "change_of_volume_Å3_per_solute_atom": 3.1}, "structure": {"cell": {"a": 3.773, "c": 5.33}, "sites": [["Co", "1a", 0, 0, 0], ["Ni", "1d", 0.5, 0.5, 0.5], ["Si", "4i", 0, 0.5, 0.2458]], "relaxed_in": "r²SCAN", "starting_structure": "an ordered model of a disordered alloy, made by putting other elements into a structure from the Materials Project or the Crystallography Open Database and relaxing it with the learned potential PET-OMat"}, "ground_state": {"method": "r²SCAN", "program": "dft", "energy_above_hull_meV_per_atom": 0, "magnetic_order": "none"}, "notes_on_the_results": {"notes": ["Its heat of solution on Si is 0.05 eV, counted from α-Ga (space group Cmce). That is for the growth of the host that favours the solute most, with a chemical potential, counted from the element at 0 K, of −0.32 eV for Si, in equilibrium with solid CoSi from the Materials Project and solid Ni₂Si from the Materials Project. It would be 2.01 eV on Ni and 2.37 eV on Co, in the growth that favours each. So those differences aren't site preferences. In a growth in which the host is poorest in Si, the Ga prefers the site of Si to that of Ni by 2.61 eV. In a growth in which the host is poorest in Ni, the Ga prefers the site of Si to that of Ni by 1.63 eV. In a growth in which the host is poorest in Co, the Ga prefers the site of Si to that of Ni by 1.87 eV. At saturation the heat on Si is 0.28 eV, with chemical potentials, counted from the elements at 0 K, of −0.07 eV for Ga and −0.17 eV for Si, in equilibrium with solid Co₃NiSi₈ from our own calculations, solid Ni₃Ga₇ from our own calculations and solid Ni₂Ga₃ from the Materials Project. That heat depends on how stable solid Co₃NiSi₈ and solid Ni₃Ga₇ really are, for which only a predicted structure was used. The higher that is, the less dissolves.", "Relaxing moves the nearest atoms: 2 Co by 0.07 Å outwards on average; 2 Ni by 0.07 Å outwards on average; 6 Si by under 0.01 Å on average. By the cell's stress and the host's bulk modulus, each atom of Ga would swell the crystal by 3.1 Å³, or 25% of a mean atom's volume. No moment was put on the solute."]}, "run_times": {"this_property": ["Choice of a supercell: 3 s on 16 vCPUs (AMD EPYC).", "r²SCAN single point, 3 runs (6 atoms, 1,920 k-points): 9 to 15 s each on 4 vCPUs (AMD EPYC), summing to 38 s.", "r²SCAN single point, 6 runs (60 atoms): from 26 s (3×3×3 k-mesh, spin-polarised) to 2.8 min (192 k-points) on 16 vCPUs (AMD EPYC), summing to 6.5 min.", "r²SCAN relaxation in a fixed cell, 6 runs (60 atoms, 3×3×3 k-mesh): from 16 s to 47 s (both of those: 4 steps) on 16 vCPUs (AMD EPYC), summing to 3.0 min.", "Together these used 2.6 vCPU-hours.", "Its runs, timed or not, include those on the perfect crystal, but not any shared ones behind its elements' energies and its competing phases."]}}